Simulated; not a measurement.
{"formula": "CeAl3", "space_group": "P6_3/mmc", "property": "magnetic moments under pressure", "method": {"name": "r²SCAN, from cells of slightly less and more volume with the shape and atoms relaxed, at 0 K", "program": "dft", "known_error": "In our tests of r²SCAN on three strongly magnetic metals, the net moment's fall with pressure was within 12% of the measured one in two of them, but three times too small in YFe₂, and in 29 crystals whose d ln m/d ln V was 1 or more, another meta-GGA found no magnetic order in half, and typically differed by a factor of two in the rest."}, "notes": ["The remaining notes are on the crystal's structure and ground state.", "r²SCAN leaves the 4f electron of trivalent Ce at the Fermi level, which can make an insulator a metal. A partly filled 4f shell has several states in r²SCAN, and a calculation can end in one that is up to 0.1 eV per atom above the lowest.", "r²SCAN can give a metal moments that are too large, or that the real one lacks, and can choose the wrong order."], "caution": "Some of these results are doubtful; see the notes after them.", "values": {"log_moment_slope_with_log_volume": 1.36, "hydrostatic_bulk_modulus_GPa": 58.4}, "measured": ["Measured: bulk modulus 46 GPa.", "Measured: bulk modulus 53.6 GPa (295 K, powder X-ray diffraction under pressure).", "Measured: bulk modulus 41 GPa (high-pressure equation of state)."], "structure": {"cell": {"a": 6.541, "c": 4.581}, "sites": [["Ce", "2c", "1/3", "2/3", 0.25], ["Al", "6h", 0.8598, 0.7196, 0.25]], "relaxed_in": "r²SCAN", "starting_structure": "a calculated one from the Materials Project"}, "ground_state": {"method": "r²SCAN", "program": "dft", "energy_above_hull_meV_per_atom": 0, "magnetic_order": "antiferromagnetic", "kind_of_order_is_decided_in_this_method": false}, "notes_on_the_results": {"notes": ["With 2% less and more volume (steps of 0.02 in ln V), and the shape and atoms relaxed, in the same magnetic order, the pressure changes by +1.21 and −1.12 GPa, which is a bulk modulus of 58.4 GPa. Each 1% of volume changes a by 0.41% and c by 0.18%.", "The integral of the spin density's size, which is 0.26 μB per atom, changes by −2.84% when squeezed and by +2.61% when stretched, so d ln m/d ln V is 1.36.", "Its elastic constants didn't settle whether the structure is mechanically stable, and these results are for it with its symmetry kept.", "The remaining notes are on the crystal's structure and ground state.", "Learned potentials relaxed some other structures of this formula and put them higher, and DFT didn't calculate them, so one may still be lower.", "The magnetic order is undecided, since the lowest states are too close to rank with confidence.", "A distortion to a lower symmetry strains the crystal by up to 0.4% and shifts atoms by up to 0.02 Å, which is averaged out in the structure that is given."]}, "run_times": {"this_property": ["r²SCAN relaxation in a fixed cell, 8 runs (16 atoms, 288 k-points, spin-polarised): from 3.6 min (2 steps) to 5.7 min (4 steps) on 16 vCPUs (AMD EPYC), summing to 35 min."]}}